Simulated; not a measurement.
{"formula": "CaAu2Br8", "space_group": "I422", "property": "Mössbauer parameters", "of": {"nucleus": "197Au"}, "method": {"name": "r²SCAN+rVV10", "program": "dft", "known_error": "Those of linear gold(I) were 11 to 38% too small, and those of square-planar gold(III) up to 1.9 mm/s off, most of all where the measured one is near zero."}, "notes": ["Spin–orbit coupling is left out, which can move the gradients at and beside Au. In our tests it moved some heavy elements' by next to nothing, and Bi's in Bi₂Se₃ by over half."], "caution": "The crystal's structure or ground state is in some doubt; see the notes after the results.", "values": {"sites": {"Au": {"isomer_shift_mm_per_s": null, "quadrupole_splitting_mm_per_s": -0.1, "Vzz_1e21_V_per_m2": -0.9, "asymmetry": 0.43, "Vzz_axis": "at right angles to c"}}}, "structure": {"cell": {"a": 7.157, "c": 12.714}, "sites": [["Ca", "2a", 0, 0, 0], ["Au", "4d", 0, 0.5, 0.25], ["Br", "16k", 0.1794, 0.3274, 0.8836]], "relaxed_in": "r²SCAN+rVV10", "starting_structure": "a guess, made by putting other elements into a structure that a learned potential had relaxed, and scaling its cell"}, "ground_state": {"method": "r²SCAN+rVV10", "program": "dft", "energy_above_hull_meV_per_atom": 27, "magnetic_order": "none"}, "notes_on_the_results": {"notes": ["The parameters are for atoms at rest. Velocities are for the γ ray of 77.3 keV. The splitting has the sign of eQVzz, for the ground level's tabulated quadrupole moment Q of +547 mb (Stone, IAEA, INDC(NDS)-0833, 2021).", "At Au the isomer shift comes out as +0.20 mm/s.", "By Löwdin's projections in the DFT code, Au's d orbitals hold 9.37 electrons, and dxy + dx²−y² − (dxz + dyz)/2 − dz² is +0.26, with z along the axis of Vzz. These counts move charge from anions to cations, so they compare only between sites with like neighbours, and to about 0.03 electron. A positive imbalance makes Vzz more positive, but uneven p orbitals, which aren't counted, often outweigh it.", "The isomer shift is against a source in Pt, from the density at the nucleus by a straight line that is fitted to the measured shifts of 12 sites. It misses those by nearly a fifth of their range, so the shift isn't given as a value.", "The remaining notes are on the crystal's structure and ground state.", "In our tests on compounds of Rh, Ir, Pd, Pt or Au with oxygen or a halogen, so narrow a gap in r²SCAN+rVV10 was typically 45 to 65% narrower than HSE06's, which may itself be too wide."]}, "run_times": {"this_property": ["r²SCAN+rVV10 single point with electric field gradients (11 atoms, 147 k-points): 26 s on 4 vCPUs (Intel Xeon).", "r²SCAN+rVV10 single point (11 atoms, 147 k-points): 41 s on 4 vCPUs (Intel Xeon).", "Together these used 4.5 vCPU-minutes."]}}